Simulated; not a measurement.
{"formula": "KMnCrCl5", "space_group": "C2/c", "property": "effective masses", "method": {"name": "r²SCAN+U+rVV10 without spin–orbit coupling or phonons, as the bare bands' conductivity masses, averaged over each edge's carriers at 300 K", "program": "The DFT code and BoltzTraP2 26.3.1"}, "notes": ["A carrier's mass is the harmonic mean over directions.", "The distance to the next band is the least at one k-point, among the states within 0.1 eV of the edge.", "A density-of-states mass is that of one band with both spins which would hold as many carriers.", "The moments are held in their order, which a real crystal may have lost at 300 K. Another order, even of nearly the same energy, can halve or double a heavy mass.", "These masses can depend strongly on the U, and with the same U two codes differed by a quarter in one of our tests. Real carriers in such a crystal may hop as small polarons, which are left out.", "Coordinates of k are in the reciprocal axes of the conventional cell.", "The remaining notes are on the crystal's structure and ground state.", "In our tests on five chlorides and bromides, the gap in r²SCAN with a U was up to 1.5 eV too narrow.", "r²SCAN+U+rVV10 can choose the wrong magnetic order, or give one to a crystal that really has none."], "caution": "Some of these results are doubtful; see the notes after them.", "values": {"electron_mass_mₑ": 3.5, "electron_masses_by_direction_mₑ": {"along c": 1.3, "along b": 18, "normal to the bc plane": 36}, "electron_density_of_states_mass_mₑ": 3.4, "effective_density_of_conduction_states_at_300_K_per_cm3": 1.6e+20, "conduction_bottom_at": "zone-boundary point k = (0, 1, 0)", "distance_to_the_next_conduction_band_of_its_spin_eV": 0.56, "distance_to_the_conduction_bottom_of_the_other_spin_eV": 1.86, "hole_mass_mₑ": 15, "hole_masses_by_direction_mₑ": {"at 5° from a": 8.0, "at 5° from the normal to the ab plane": 24, "along b": 32}, "hole_density_of_states_mass_mₑ": 9.6, "effective_density_of_valence_states_at_300_K_per_cm3": 7.5e+20, "valence_top_at": "zone-boundary point k = (0.5, 0.5, 0)", "distance_to_the_next_valence_band_of_its_spin_eV": 0.0, "distance_to_the_valence_top_of_the_other_spin_eV": 1.45}, "structure": {"cell": {"a": 8.673, "b": 11.438, "c": 8.819, "beta": 109.06}, "sites": [["K", "4e", 0, 0.3568, 0.25], ["Mn", "4e", 0, 0.6933, 0.25], ["Cr", "4a", 0, 0, 0], ["Cl", "4e", 0, 0.0792, 0.25], ["Cl", "8f", 0.1288, 0.1832, 0.6104], ["Cl", "8f", 0.1772, 0.4204, 0.9567]], "relaxed_in": "r²SCAN+U+rVV10 (U = 1.7 eV on Mn and 1 eV on Cr)", "starting_structure": "a calculated one from the Alexandria database"}, "ground_state": {"method": "r²SCAN+U+rVV10", "program": "dft", "energy_above_hull_meV_per_atom": 50, "magnetic_order": "ferrimagnetic"}, "notes_on_the_results": {"notes": ["The gap of these bands, 1.43 eV, is well under HSE06's, 3.09, but HSE06 can overstate the gaps of such compounds, so either may be the nearer."], "on_the_method": {"known_error": "We have no test on magnets or on bands as narrow as its electrons' and holes', whose masses depend strongly on the functional and the U, and whose real carriers often hop as small polarons."}}, "run_times": {"this_property": ["r²SCAN+U+rVV10 single point with band energies, 6 runs (16 atoms, 96 k-points, spin-polarised): from 23 s (bands at 44 k-points) to 76 s (bands at 267 k-points) on 16 vCPUs, summing to 5.0 min.", "BoltzTraP2, band interpolation and Boltzmann transport (16 atoms, 4 bands, 557 irreducible k-points): 5 s on 4 vCPUs (AMD EPYC).", "Together these used 81 vCPU-minutes."]}}